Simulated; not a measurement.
{"formula": "Ti2VPd", "space_group": "Ama2", "property": "altermagnetism and spin splitting", "method": {"name": "r²SCAN", "program": "dft", "known_error": "Its classing of a given order agreed with a second analysis for all 137 antiferromagnets in our tests, so it is as sure as the calculated order and structure."}, "notes": ["The remaining notes are on the crystal's structure and ground state.", "r²SCAN can give a metal moments that are too large, or that the real one lacks, and can choose the wrong order."], "structure": {"cell": {"a": 4.963, "b": 7.085, "c": 7.011}, "sites": [["Ti", "4a", 0, 0, 0], ["Ti", "4b", 0.25, 0.1277, 0.3872], ["V", "4b", 0.25, 0.3802, 0.137], ["Pd", "4b", 0.25, 0.2573, 0.7576]], "relaxed_in": "r²SCAN", "starting_structure": "a calculated one from the Open Quantum Materials Database"}, "values": {"is_altermagnet": false, "largest_spin_moment_within_a_sphere_μB": 1.5, "best_other_order_less_best_altermagnet_meV_per_magnetic_atom": -40}, "ground_state": {"method": "r²SCAN", "program": "dft", "energy_above_hull_meV_per_atom": 53, "magnetic_order": "antiferromagnetic"}, "notes_on_the_results": {"notes": ["In the calculated order, spins are opposed in all of the V–V pairs at 3.01 Å. The real crystal's pattern can be another.", "It isn't an altermagnet, since a translation takes one spin's atoms to the other's, which makes the two spins' bands the same at every k-point. Of the orders that were searched, the best altermagnet lies 40 meV per V higher. That compares the best order of each sort on the structure and k-points of the search's rougher runs, and so leaves out what each gains by relaxing.", "The remaining notes are on the crystal's structure and ground state.", "The crystal lies 53 meV per atom above another structure of this formula, one from OQMD in space group P4/mmm."]}}